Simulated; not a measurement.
{"formula": "NaGeSe2", "space_group": "P2/m", "property": "effective masses", "method": {"name": "r²SCAN+rVV10 without spin–orbit coupling or phonons, as the bare bands' conductivity masses, averaged over each edge's carriers at 300 K", "program": "The DFT code and BoltzTraP2 26.3.1"}, "notes": ["A carrier's mass is the harmonic mean over directions.", "The distance to the next band is the least at one k-point, among the states within 0.1 eV of the edge.", "Values are capped at 50 mₑ. A heavier mass is only rough, and the interpolation's noise can make it far too light.", "Coordinates of k are in the reciprocal axes of the conventional cell."], "caution": "Some of these results are doubtful; see the notes after them.", "structure": {"cell": {"a": 6.935, "b": 3.798, "c": 8.382, "beta": 109.93}, "sites": [["Na", "1a", 0, 0, 0], ["Na", "1g", 0.5, 0, 0.5], ["Ge", "2n", 0.0401, 0.5, 0.6536], ["Se", "2m", 0.2713, 0, 0.7632], ["Se", "2n", 0.236, 0.5, 0.2563]], "relaxed_in": "r²SCAN+rVV10", "starting_structure": "a calculated one from the Alexandria database"}, "values": {"electron_mass_mₑ": 0.22, "electron_masses_by_direction_mₑ": {"along b": 0.13, "at 6° from the normal to the bc plane": 0.29, "at 6° from c": 0.43}, "electron_density_of_states_mass_mₑ": 0.24, "effective_density_of_conduction_states_at_300_K_per_cm3": 2.9e+18, "conduction_bottom_at": "zone-boundary point k = (0, 0, 0.5)", "distance_to_the_next_conduction_band_eV": 0.85, "hole_mass_mₑ": 0.75, "hole_masses_by_direction_mₑ": {"along b": 0.27, "along a": 3.1, "normal to the ab plane": "over 50"}, "hole_density_of_states_mass_mₑ": 2.7, "effective_density_of_valence_states_at_300_K_per_cm3": 1.1e+20, "valence_top_at": "Γ", "distance_to_the_next_valence_band_eV": 0.03}, "ground_state": {"method": "r²SCAN+rVV10", "program": "dft", "energy_above_hull_meV_per_atom": 10, "magnetic_order": "none"}, "notes_on_the_results": {"notes": ["Holes, whose edge lies at Γ: 0.27 mₑ along b, 3.15 along a and 140 normal to the ab plane, with a harmonic mean of 0.75. Their density-of-states mass, with all bands and valleys, is 2.69 mₑ. At the edge's own wavevector, the next band lies 0.05 eV lower. Among the states within 0.1 eV of the edge, that vertical distance falls to about 0.03 eV.", "The gap of these bands, 0.56 eV, is well under HSE06's with spin–orbit coupling, 1.09, so a light band's mass is probably too light.", "The remaining notes are on the crystal's structure and ground state.", "The crystal lies 10 meV per atom above another structure of this formula, one built by analogy with a form of LiGeSe₂, in space group P-1.", "At its size, the gap in r²SCAN+rVV10 is typically 20 to 40% too narrow, by our tests, and can be under half the real one."], "on_the_method": {"known_error": "These bands' gap is far from HSE06's, which our tests don't cover, and a light band's mass can then be off by a factor of two or more."}}, "run_times": {"this_property": ["r²SCAN+rVV10 single point with band energies, 5 runs (8 atoms, 120 k-points): from 8 s (bands at 80 k-points) to 18 s (bands at 320 k-points) on 16 vCPUs (Intel Xeon), summing to 60 s.", "BoltzTraP2, band interpolation and Boltzmann transport (8 atoms, 3 bands, 473 irreducible k-points): 7 s on 4 vCPUs (AMD EPYC).", "Together these used 16 vCPU-minutes."]}}